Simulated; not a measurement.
{"formula": "CaCuSbTe3", "space_group": "P2_1/m", "property": "spin–orbit splittings at the band edges", "method": {"name": "r²SCAN with spin–orbit coupling", "program": "dft", "known_error": "In our tests on 11 semiconductors with no atom heavier than tellurium, r²SCAN's split-off energies were typically 5% under the measured ones (in Carrier and Wei, arXiv:cond-mat/0403409), while its gaps are usually too narrow, and its spin splittings have had only one test against measurement (Sakano et al., arXiv:1205.3005)."}, "notes": ["The bands, and so the gap, were made self-consistent with spin–orbit coupling, with no atom moved.", "The crystal has an inversion, which with time reversal keeps every level twofold, so no band's spins are split.", "Coordinates of k are in the reciprocal axes of the conventional cell.", "The remaining notes are on the crystal's structure and ground state.", "r²SCAN+rVV10 puts Cu's and Ag's filled d levels too high, so such a compound's gap is typically 0.6 to 1.1 eV too narrow, and can close.", "With spin–orbit coupling a gap in r²SCAN+rVV10 is usually too narrow, so it needn't be nearer the real one than the gap without."], "values": {"r²SCAN_gap_without_the_coupling_eV": 0.77, "r²SCAN_gap_with_the_coupling_eV": 0.56, "valence_top_at": "zone-boundary point k = (0, 0, 0.5)", "conduction_bottom_at": "zone-boundary point k = (0.5, 0, 0)", "valence_spin_splitting_meV": 0, "valence_spin_splitting_coefficient_α_eV_Å": 0, "conduction_spin_splitting_meV": 0, "conduction_spin_splitting_coefficient_α_eV_Å": 0}, "structure": {"cell": {"a": 8.923, "b": 4.24, "c": 9.365, "beta": 101.36}, "sites": [["Ca", "2e", 0.1675, 0.25, 0.2549], ["Cu", "2e", 0.0651, 0.25, 0.5672], ["Sb", "2e", 0.6629, 0.25, 0.1514], ["Te", "2e", 0.1024, 0.25, 0.8707], ["Te", "2e", 0.5799, 0.25, 0.8247], ["Te", "2e", 0.7686, 0.25, 0.4845]], "relaxed_in": "r²SCAN+rVV10", "starting_structure": "a calculated one from the Alexandria database"}, "ground_state": {"method": "r²SCAN+rVV10", "program": "dft", "energy_above_hull_meV_per_atom": 82, "magnetic_order": "none"}, "notes_on_the_results": {"notes": ["Without the coupling, neither edge is a threefold level that lies clear of the other bands, so no split-off energy is given."]}, "run_times": {"this_property": ["r²SCAN single point, 2 runs (12 atoms): 11 s (30 k-points) and 32 s (120 k-points) on 4 vCPUs (AMD EPYC).", "r²SCAN single point with band energies, 2 runs (12 atoms, 72 k-points): 10 s (bands at 52 k-points) and 21 s (bands at 136 k-points) on 16 vCPUs (AMD EPYC).", "r²SCAN+SOC single point with band energies (12 atoms, 48 k-points, with a search for the band edges over many further k-points): 27 s on 16 vCPUs (AMD EPYC).", "Together these used 18 vCPU-minutes."]}}